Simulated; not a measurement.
{"formula": "EuGa2Si2O8", "space_group": "P-3", "property": "lattice thermal conductivity", "of": {"temperature_K": 300}, "method": {"name": "the phonons' Boltzmann equation with three-phonon, four-phonon and isotope scattering but none by electrons or spins, and wave-like tunnelling between branches, on forces from r²SCAN", "program": "The DFT code, phono3py 4.13 and FourPhonon 1.3, with our own scripts for the force constants", "known_error": "In our test of r²SCAN near 300 K on 44 crystals that are bonded in three dimensions, it lay typically 13% above single crystals' measured values and 50% above polycrystals', and one in ten was off by a factor of 2. None of those was a metal or a magnet, or held hydrogen."}, "notes": ["The crystal is taken as perfectly ordered, and any mixing of its elements on one kind of site, as in a solid solution, would usually lower the conductivity, and greatly if their masses differ widely.", "The conductivity is a mean over directions, for the perfect lattice as it is at 0 K, whether or not that survives to this temperature.", "The force constants were fitted to the forces in 108 randomly displaced supercells, without the long-range forces of Born charges, which need a gap.", "The forces are those of the ferromagnetic state that was calculated, at 0 K. Heat that the spins carry is left out, and so is their scattering of phonons. That scattering would lower the lattice's part, above all where the spins are disordered.", "In r²SCAN the crystal has no gap, or one of under 0.1 eV. Heat that electrons carry, which is most of a good metal's, is left out, and so is their scattering of phonons. In our test, InAs, InSb and black phosphorus, whose calculated gaps are under 0.1 eV, came within 13% of their measured conductivities. Cu, TiC and θ-TaN came within 15% of the lattice's part in published calculations that have that scattering, but W was 4 times as high. Al was about 2 to 3.5 times as high as published even without it. TiN, HfN, TaC and NbC, which were checked for their high values, were 4 to 9 times as high as published lattice parts.", "The strongest bonds set the cubic forces' share, which says little of a loosely held atom.", "The carriers' medians are weighted by the heat that each mode carries, and that of the free path needn't be the product of the other two. These medians follow whichever modes still carry the heat, so more scattering can raise them.", "Branches are counted from the lowest at each wavevector.", "The phonons' mesh has 567 wavevectors, and a listed mode's share of the heat is that of all its equivalent wavevectors together. The modes nearest Γ also stand for the longer waves that the mesh misses, so their shares, and those of the lowest frequencies, depend on the mesh. The four-phonon rates are sampled at random, so the lifetime and share of a mode that is scattered mostly that way can be far off.", "Tunnelling between branches is in the conductivity, and is left out of the shares of the heat and of the medians.", "An element's sites are numbered in the order in which the structure lists them.", "The heat capacity and the diffusivity too are the vibrations' alone.", "The supercells' electrons are smeared by 0.2 eV, which weakens any anomaly that comes from the Fermi surface.", "Wavevectors q are in the reciprocal axes of the conventional cell.", "The remaining notes are on the crystal's structure and ground state.", "r²SCAN can make the volume of a compound of divalent Eu 5% too small.", "r²SCAN can choose the wrong magnetic order in a metal."], "caution": "The crystal's structure or ground state is in some doubt; see the notes after the results.", "values": {"conductivity_W_per_m_K": 2.7, "conductivity_by_axis_W_per_m_K": {"a": 2.8, "b": 2.8, "c": 2.4}, "isotopically_pure_conductivity_W_per_m_K": 2.7, "conductivity_in_100_nm_grains_W_per_m_K": 2.1, "conductivity_by_axis_within_one_100_nm_grain_W_per_m_K": {"a": 2.3, "b": 2.3, "c": 1.8}, "frequency_below_which_heat_is_carried_in_100_nm_grains_cm-1": {"50%": 57, "90%": 194}, "percent_of_heat_by_the_lowest_three_branches_in_100_nm_grains": 62, "lattice_thermal_diffusivity_mm2_per_s": 1.3, "isochoric_heat_capacity_MJ_per_m3_K": 2.02, "heat_carriers": {"median_free_path_nm": 18, "median_speed_km_per_s": 2.4, "median_lifetime_ps": 7.5, "percent_of_heat_capacity_that_carries_half_the_heat": 1.1}, "frequency_below_which_heat_is_carried_cm-1": {"50%": 52, "90%": 173}, "percent_of_heat_by_frequency_cm-1": {"0 to 50": 48, "50 to 100": 30, "100 to 150": 10, "150 to 200": 5, "200 to 250": 1, "250 to 300": 3, "over 300": 4}, "percent_of_heat_by_branch": {"1": 24, "2": 30, "3": 16, "4": 4, "5": 3, "6": 4, "7 to 39": 19}, "modes_that_carry_the_most_heat": [{"branch": 2, "at": "q = (1/9, 0, 0)", "equivalent_wavevectors": 6, "frequency_cm-1": 24, "speed_km_per_s": 2.7, "lifetime_ps": 41, "percent_of_heat": 5.8}, {"branch": 3, "at": "q = (1/9, 0, 0)", "equivalent_wavevectors": 6, "frequency_cm-1": 47, "speed_km_per_s": 5.1, "lifetime_ps": 8.7, "percent_of_heat": 4.3}, {"branch": 2, "at": "q = (1/9, 0, 1/7)", "equivalent_wavevectors": 6, "frequency_cm-1": 30, "speed_km_per_s": 2.8, "lifetime_ps": 36, "percent_of_heat": 4.3}, {"branch": 2, "at": "q = (0, 1/9, 1/7)", "equivalent_wavevectors": 6, "frequency_cm-1": 31, "speed_km_per_s": 2.9, "lifetime_ps": 34, "percent_of_heat": 4.2}, {"branch": 3, "at": "q = (0, 0, 1/7)", "equivalent_wavevectors": 2, "frequency_cm-1": 34, "speed_km_per_s": 5.4, "lifetime_ps": 22, "percent_of_heat": 3.1}, {"branch": 1, "at": "q = (1/9, 0, 0)", "equivalent_wavevectors": 6, "frequency_cm-1": 22, "speed_km_per_s": 2.6, "lifetime_ps": 22, "percent_of_heat": 2.9}, {"branch": 3, "at": "q = (1/9, 0, 1/7)", "equivalent_wavevectors": 6, "frequency_cm-1": 56, "speed_km_per_s": 4.9, "lifetime_ps": 6.8, "percent_of_heat": 2.5}, {"branch": 1, "at": "q = (0, 1/9, 1/7)", "equivalent_wavevectors": 6, "frequency_cm-1": 30, "speed_km_per_s": 2.7, "lifetime_ps": 22, "percent_of_heat": 2.4}], "heat_capacity_weighted_anharmonic_linewidth_percent_of_frequency": 2.7, "cubic_forces_at_classical_thermal_displacements_percent_of_harmonic": 15, "four_phonon_percent_of_heat_carrying_phonons_scattering": 15, "tunnelling_percent_of_conductivity": 9}, "structure": {"cell": {"a": 5.247, "c": 7.74}, "sites": [["Eu", "1a", 0, 0, 0], ["Ga", "2d", "1/3", "2/3", 0.2914], ["Si", "2d", "1/3", "2/3", 0.7255], ["O", "2d", "1/3", "2/3", 0.5208], ["O", "6g", 0.0199, 0.4041, 0.8024]], "relaxed_in": "r²SCAN", "starting_structure": "a calculated one, made by putting other elements into a structure from the Materials Project or the Crystallography Open Database and relaxing it with the learned potential PET-OMat"}, "ground_state": {"method": "r²SCAN", "program": "dft", "energy_above_hull_meV_per_atom": 1, "magnetic_order": "ferromagnetic", "kind_of_order_is_decided_in_this_method": false}, "notes_on_the_results": {"notes": ["The conductivity would be 19% higher without four-phonon scattering, and unchanged in the relaxation-time approximation.", "Our own correction for the longest sound waves, which phono3py's mesh samples poorly, gives 13% of the conductivity.", "The grains' walls are taken to scatter every phonon. The conductivity in grains includes 0.24 W/(m K) of tunnelling, which was calculated again with the walls' scattering added to the modes' widths. The values by axis within one grain include tunnelling.", "Tunnelling isn't calculated again for the mean values without four-phonon scattering and with one isotope of each element, but is held at 0.24 W/(m K).", "By the fitted force constants, the lowest optical mode at Γ is 86 cm⁻¹, moving the atoms mostly perpendicular to c, with 48% of its kinetic energy on Ga, 38% on O (37% on O2) and 13% on Si; and the lowest mode of the waves that double the cell, at L, is 33 cm⁻¹, moving the atoms mostly perpendicular to c, with 53% of its kinetic energy on Eu, 21% on O (14% on O2) and 19% on Ga. Under 40 cm⁻¹ the fit can be off by tens of cm⁻¹, and can hide a weak instability. A mode can be low because its atoms are heavy, so these shares needn't show which atom is held most loosely.", "A separate calculation of its harmonic spectrum, by frozen waves, found no imaginary mode at its own wavevectors.", "The remaining notes are on the crystal's structure and ground state.", "Going by its formulas, the lowest mixture of competing phases holds more trivalent Eu than the crystal does. r²SCAN binds that ion too weakly, and so puts the crystal too low against that mixture.", "The magnetic order is undecided, since the lowest states are too close to rank with confidence.", "r²SCAN puts europium's filled 4f states too high, which often closes a gap, and then makes its magnetic order unreliable. In that functional the crystal's electrons nearly fill whole bands, so the real one may well be a semiconductor."]}, "run_times": {"this_property": ["Drawing of randomly displaced supercells: 2 s on 4 vCPUs (Intel Xeon).", "r²SCAN single point, 112 runs (spin-polarised): from 17 s (39 atoms, 30 k-points) to 4.0 min (65 atoms, 48 k-points) on 16 vCPUs, summing to 2.3 h.", "phono3py and FourPhonon, phonon Boltzmann transport with three-phonon scattering and randomly sampled four-phonon processes, after a fit of force constants to given forces (13 atoms, 567 three-phonon q-points): 2.8 min on 16 vCPUs (AMD EPYC).", "Together these used 37 vCPU-hours."]}}